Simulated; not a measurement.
{"property": "binding energies and charge levels of a defect pair", "host": "4H-SiC", "formula": "SiC", "space_group": "P6_3mc", "defect": "vanadium (V, which isn't a vacancy) on a site of Si next to an interstitial F", "symbol": "V_Si–F_i", "method": "The defects' values and the gaps are calculated by DFT, and not measured. The main ones are the hybrid HSE06's, with r²SCAN's beside them where those were obtained. The program is the DFT code, a plane-wave PAW code, at 420 eV, with one mean-value k-point in each supercell. In every functional the cell is held at r²SCAN's lattice, and the host's sites and the distances between them are r²SCAN's. At each charge r²SCAN relaxed many starts in the small cell (sites, bonds made or broken, spins and random moves), and the best of those in the main cell. HSE06 then relaxed the best few at the charges that might be stable, with further starts where a carrier might settle on one atom. In the main cell the lowest states' energies add r²SCAN's change from that k-point to a 2×2×2 mesh. Charged cells have Kumagai and Oba's correction (Phys. Rev. B 89, 195205), by our own code, with the static permittivity. Band edges are the perfect crystal's in the same functional, a hybrid's from a coarse mesh plus r²SCAN's change to a fine one, and they aren't shifted to the measured gap. As a check of the size, r²SCAN's lowest structures were relaxed again in the large cell. There is no spin–orbit coupling, dispersion term or vibrational energy. Each run's spin is collinear and fixed. Open shells with no net spin were tried only on dangling bonds in a covalent crystal, or where some moments had turned over by themselves. Holes on separate anions were mostly tried only with parallel spins, so their net spin is undecided.", "known_error": "Against 60 measured levels of pairs, most of them in Si and none a deep one in an oxide, this method's HSE06 missed by 0.09 eV on average and by at most 0.42, so close levels or spins may be in the wrong order, and 14 of the 60 came out metastable or at or beyond a band's edge. Against 18 measured binding energies HSE06 missed by 0.21 eV on average and by at most 0.74, nearly always binding too strongly. Other functionals' values weren't checked against measurements. Levels in wide-gap oxides and nitrides are probably less sure, since they move with the share of exact exchange. The large cell moved about 95% of r²SCAN's levels and bindings by 0.09 eV or less, though it tends to move a layered host's further. Searching 61 defects again, with three times the random moves, found a lower state in HSE06 for 5 of them, by 0.2 to 0.5 eV, and at 7 of 183 stable charges.", "definitions": "The two parts are nearest neighbours of their kinds of site, and an interstitial lies beside its partner or on an atom beside it. A binding energy is the separate parts' energy less the pair's, so it's positive where they attract. At a fixed charge the parts share it in the cheapest way that their counted states allow, which may leave a hole (h⁺) or an electron (e⁻) to the crystal. At a given Fermi level each has its own stable charge, and electrons come and go at that level. A neutral defect is the lowest of its neutral state and its charged ones with their carriers given to the crystal, at the band's edge or self-trapped. Each charge has the lowest sites, shape and spin that were found for it, so a level may join states on unlike sites. Levels are thermodynamic. Stable charges, structures and unlabelled values are HSE06's. A level at or just beyond an edge is of a localised state, and may lie inside the real gap, above all where HSE06's is too narrow. Another functional's values are for the same charges, from its own valence band, and may lie outside its own gap. They're left out where no such state was obtained in it, or its lowest isn't counted. A state isn't counted if a carrier has over 30% of its weight spread on the far half of the atoms, so shallow, hydrogen-like levels are missing, and such a donor or acceptor shows as charged across the gap. Nor is one in which the host breaks down at an extreme charge, by joining its anions with more holes than the parts bring or by further atoms leaving their sites, though most that have a milder charge's shape do count, as do most pairs with v_O at +2. Such states weren't searched in full. A state's energy is its cell's less the perfect cell's, with its electrons exchanged at the valence band's top and no reservoir for its atoms. Its nearest atoms are in Å from its middle. An atom's moment is the spin in its share of the cell, which can be a neighbour's dangling bond's. A small v is a vacancy.", "notes_with_values_in_HSE06_unless_they_name_another_method": [], "band_gap_eV": {"HSE06": 3.14, "r2SCAN": 2.6}, "binding_energies": {"at_fixed_charge": [{"reaction": "V_Si(+1) + F_i(+1) → V_Si–F_i(+2)", "binding_eV": {"HSE06": 0.88, "r2SCAN": 0.91, "r2SCAN_in_the_large_cell": 0.91}}, {"reaction": "V_Si(0) + F_i(+1) → V_Si–F_i(+1)", "binding_eV": {"HSE06": 1.27, "r2SCAN": 1.32, "r2SCAN_in_the_large_cell": 1.32}}, {"reaction": "V_Si(+1) + F_i(-1) → V_Si–F_i(0)", "binding_eV": {"HSE06": 0.99, "r2SCAN": 1.02, "r2SCAN_in_the_large_cell": 1.01}}, {"reaction": "V_Si(0) + F_i(-1) → V_Si–F_i(-1)", "binding_eV": {"HSE06": 0.71, "r2SCAN": 0.73, "r2SCAN_in_the_large_cell": 0.74}}, {"reaction": "V_Si(-1) + F_i(-1) → V_Si–F_i(-2)", "binding_eV": {"HSE06": 0.31, "r2SCAN": 0.36, "r2SCAN_in_the_large_cell": 0.39}}], "by_fermi_level_in_HSE06": [{"fermi_level": "the valence band's top", "reaction": "V_Si(+1) + F_i(+1) → V_Si–F_i(+2)", "binding_eV": {"HSE06": 0.88}}, {"fermi_level": "mid-gap", "reaction": "V_Si(0) + F_i(-1) → V_Si–F_i(-1)", "binding_eV": {"HSE06": 0.71}}, {"fermi_level": "the conduction band's bottom", "reaction": "V_Si(-1) + F_i(-1) → V_Si–F_i(-2)", "binding_eV": {"HSE06": 0.31}}], "between_neutral_defects_in_HSE06": {"binding_eV": {"HSE06": 2.07}, "with_their_carriers_in_the_crystal": ["F_i(-1)"]}}, "stable_charges_in_HSE06": [2, 1, 0, -1, -2], "charge_transition_levels": [{"transition": "(+2/+1)", "above_valence_band_eV": {"HSE06": 0.69, "r2SCAN": 0.58, "r2SCAN_in_the_large_cell": 0.58}, "below_conduction_band_in_HSE06_eV": 2.45}, {"transition": "(+1/0)", "above_valence_band_eV": {"HSE06": 1.07, "r2SCAN": 0.3, "r2SCAN_in_the_large_cell": 0.32}, "below_conduction_band_in_HSE06_eV": 2.07}, {"transition": "(0/-1)", "above_valence_band_eV": {"HSE06": 1.37, "r2SCAN": 1.28, "r2SCAN_in_the_large_cell": 1.26}, "below_conduction_band_in_HSE06_eV": 1.77}, {"transition": "(-1/-2)", "above_valence_band_eV": {"HSE06": 2.36, "r2SCAN": 2.13, "r2SCAN_in_the_large_cell": 2.11}, "below_conduction_band_in_HSE06_eV": 0.78}], "parts_alone": {"V_Si": {"stable_charges_in_HSE06": [1, 0, -1], "charge_transition_levels": [{"transition": "(+1/0)", "above_valence_band_eV": {"HSE06": 1.08, "r2SCAN": 0.99, "r2SCAN_in_the_large_cell": 0.99}, "below_conduction_band_in_HSE06_eV": 2.06}, {"transition": "(0/-1)", "above_valence_band_eV": {"HSE06": 1.96, "r2SCAN": 1.76, "r2SCAN_in_the_large_cell": 1.76}, "below_conduction_band_in_HSE06_eV": 1.18}]}, "F_i": {"stable_charges_in_HSE06": [1, -1], "charge_transition_levels": [{"transition": "(+1/-1)", "above_valence_band_eV": {"HSE06": 0.94, "r2SCAN": 0.5, "r2SCAN_in_the_large_cell": 0.51}, "below_conduction_band_in_HSE06_eV": 2.2}]}}, "states": [{"method": "HSE06, with r²SCAN's change to the finer mesh in its energy", "charge": 2, "stable_for_fermi_levels_eV": [0.0, 0.69], "net_spin_μB": 0, "structure": "One F lies 0.87 Å from a 4-fold site of Si, with 1 C at 1.43 Å and 1 V at 1.88 Å. One V lies between the sites, with 1 F at 1.88 Å, 4 C at 1.90 to 2.04 Å and 3 Si at 2.51 to 2.52 Å. Those two atoms are 1.88 Å apart.", "energy_eV": {"HSE06": -3079.142}, "of_which_Kumagai_Oba_correction_eV": 0.846, "nearest_atoms": ["F 0.00 -0.06 0.94", "V 0.00 0.06 -0.94", "C 0.00 0.07 2.37", "C -1.63 1.01 -0.67", "C 1.63 1.01 -0.66", "C 0.00 -1.84 -0.69", "C 0.00 0.07 -2.98", "Si 1.67 1.04 -2.54", "Si -1.67 1.03 -2.55", "Si -1.60 -0.85 2.72", "Si 0.00 -1.87 -2.56", "Si 1.60 -0.85 2.72"]}, {"method": "HSE06, with r²SCAN's change to the finer mesh in its energy", "charge": 1, "stable_for_fermi_levels_eV": [0.69, 1.07], "net_spin_μB": 1, "structure": "One F lies 0.93 Å from a 4-fold site of Si, with 1 C at 1.43 Å and 1 V at 1.85 Å. One V lies 0.94 Å from a 4-fold site of Si, with 1 F at 1.85 Å, 4 C at 1.90 to 2.14 Å and 3 Si at 2.52 to 2.57 Å. Those two atoms are 1.85 Å apart. Its largest moments, in μB, are 0.94 on V.", "energy_eV": {"HSE06": -3078.45}, "of_which_Kumagai_Oba_correction_eV": 0.263, "nearest_atoms": ["F 0.03 -0.14 0.91", "V -0.03 0.14 -0.91", "C 0.00 0.11 2.32", "C -1.67 1.07 -0.71", "C 1.67 1.08 -0.72", "C 0.00 -1.85 -0.77", "C 0.00 0.10 -3.05", "Si 1.60 -0.81 2.68", "Si -1.60 -0.81 2.67", "Si -1.66 1.06 -2.60", "Si 1.66 1.07 -2.58", "Si 0.00 -1.81 -2.60"]}, {"method": "HSE06, with r²SCAN's change to the finer mesh in its energy", "charge": 0, "stable_for_fermi_levels_eV": [1.07, 1.37], "net_spin_μB": 0, "structure": "One V lies on a 4-fold site of Si, with 1 F at 1.89 Å and 4 C at 1.93 to 1.98 Å. One F lies between the sites, with 2 Si at 1.88 Å, 1 V at 1.89 Å and 6 C at 2.26 to 2.30 Å. Those two atoms are 1.89 Å apart.", "energy_eV": {"HSE06": -3077.378}, "of_which_Kumagai_Oba_correction_eV": 0, "nearest_atoms": ["V -0.77 0.44 -0.32", "F 0.77 -0.44 0.32", "Si 2.32 0.43 -0.31", "Si 0.79 -2.22 -0.31", "C -2.35 1.36 -0.97", "C -0.83 0.48 1.64", "C -0.83 -1.41 -1.01", "C 0.81 1.42 -1.01", "C 2.37 0.48 1.62", "C 0.77 -2.29 1.62", "C 2.38 -1.37 -1.01", "Si 2.32 -1.34 2.21", "Si 0.80 1.35 2.22", "Si -0.77 -1.37 2.22"], "next_state_found": {"method": "HSE06, with r²SCAN's change to the finer mesh in its energy", "higher_by_eV": {"HSE06": 0.28}, "net_spin_μB": 0, "structure": "One F lies between the sites, with 3 Si at 1.90 to 2.21 Å, 1 V at 2.09 Å and 4 C at 2.14 to 2.30 Å. One V lies on a 4-fold site of Si, with 4 C at 1.92 to 1.97 Å and 1 F at 2.09 Å. Those two atoms are 2.09 Å apart."}}, {"method": "HSE06, with r²SCAN's change to the finer mesh in its energy", "charge": -1, "stable_for_fermi_levels_eV": [1.37, 2.36], "net_spin_μB": 1, "structure": "One F lies between the sites, with 1 V at 1.88 Å, 2 Si at 1.88 Å and 6 C at 2.27 to 2.31 Å. One V lies on a 4-fold site of Si, with 1 F at 1.88 Å and 4 C at 1.99 to 2.02 Å. Those two atoms are 1.88 Å apart. Its largest moments, in μB, are 1.02 on V.", "energy_eV": {"HSE06": -3076.011}, "of_which_Kumagai_Oba_correction_eV": 0.054, "nearest_atoms": ["F 0.00 0.88 0.32", "V 0.00 -0.88 -0.32", "Si -1.53 1.78 -0.31", "Si 1.53 1.78 -0.30", "C 0.00 -2.77 -0.95", "C -1.67 0.01 -1.03", "C 1.67 0.02 -1.02", "C 0.00 -0.96 1.70", "C -1.60 1.81 1.63", "C 1.60 1.81 1.63", "C 0.00 2.75 -1.00", "Si 0.00 2.67 2.22", "Si 1.55 0.00 2.23", "Si -1.55 0.00 2.23"], "next_state_found": {"method": "HSE06", "higher_by_eV": {"HSE06": 0.33}, "net_spin_μB": 1, "structure": "One V lies on a 4-fold site of Si, with 1 F at 1.90 Å and 4 C at 1.97 to 2.10 Å. One F lies between the sites, with 3 Si at 1.89 to 1.93 Å, 1 V at 1.90 Å and 6 C at 2.28 to 2.31 Å. Those two atoms are 1.90 Å apart. Its largest moments, in μB, are 1.04 on V."}}, {"method": "HSE06, with r²SCAN's change to the finer mesh in its energy", "charge": -2, "stable_for_fermi_levels_eV": [2.36, 3.14], "net_spin_μB": 2, "structure": "One F lies between the sites, with 2 Si at 1.86 Å, 1 V at 1.91 Å and 6 C at 2.27 to 2.34 Å. One V lies on a 4-fold site of Si, with 1 F at 1.91 Å and 4 C at 2.03 to 2.08 Å. Those two atoms are 1.91 Å apart. Its largest moments, in μB, are 1.84 on V.", "energy_eV": {"HSE06": -3073.655}, "of_which_Kumagai_Oba_correction_eV": 0.445, "nearest_atoms": ["F 0.00 0.90 0.32", "V 0.00 -0.90 -0.32", "Si -1.52 1.77 -0.31", "Si 1.52 1.77 -0.31", "C 0.00 -2.81 -1.00", "C -1.71 0.04 -1.04", "C 1.71 0.04 -1.03", "C 0.00 -0.93 1.76", "C -1.60 1.82 1.63", "C 1.60 1.83 1.63", "C 0.00 2.76 -1.00", "Si 0.00 2.68 2.21", "Si 1.53 0.01 2.23", "Si -1.53 0.01 2.23"], "next_state_found": {"method": "HSE06, with r²SCAN's change to the finer mesh in its energy", "higher_by_eV": {"HSE06": 0.23}, "net_spin_μB": 2, "structure": "One F lies between the sites, with 3 Si at 1.89 to 1.91 Å, 1 V at 1.91 Å and 6 C at 2.29 to 2.34 Å. One V lies on a 4-fold site of Si, with 1 F at 1.91 Å and 4 C at 2.03 to 2.13 Å. Those two atoms are 1.91 Å apart. Its largest moments, in μB, are 1.87 on V."}}, {"method": "HSE06, with r²SCAN's change to the finer mesh in its energy", "charge": -3, "stable_for_fermi_levels_eV": null, "net_spin_μB": 3, "structure": "One V lies on a 4-fold site of Si, with 1 F at 1.91 Å and 4 C at 2.06 to 2.13 Å. One F lies between the sites, with 2 Si at 1.86 Å, 1 V at 1.91 Å and 6 C at 2.27 to 2.35 Å. Those two atoms are 1.91 Å apart. Its largest moments, in μB, are 2.17 on V.", "energy_eV": {"HSE06": -3069.668}, "of_which_Kumagai_Oba_correction_eV": 1.109}], "search": {"charges_tried": [-4, -3, -2, -1, 0, 1, 2, 3, 4], "r2SCAN_relaxations_in_the_small_cell": 589, "r2SCAN_relaxations_in_the_main_cell": 33, "HSE06_relaxations": 13}, "host_crystal": {"lattice": "relaxed in r²SCAN", "primitive_cell_Å": ["3.0775 0.0000 0.0000", "-1.5388 2.6652 0.0000", "0.0000 0.0000 10.0765"], "atoms_Å": ["Si 0.0000 0.0000 10.0762", "Si 0.0000 0.0000 5.0380", "Si 0.0000 1.7768 2.5194", "Si 1.5388 0.8884 7.5577", "C 0.0000 0.0000 1.8885", "C 0.0000 0.0000 6.9268", "C 0.0000 1.7768 4.4143", "C 1.5388 0.8884 9.4526"], "static_permittivity_in_r2SCAN_xx_yy_zz": [9.7, 9.7, 10.4], "supercells": {"small": {"atoms": 96, "nearest_image_Å": 10.7}, "main": {"atoms": 160, "nearest_image_Å": 12.3, "matrix": [[0, 4, 0], [2, -1, -1], [-5, -2, 0]], "k_point": [0.188, 0.145, 0.25]}, "large": {"atoms": 320, "nearest_image_Å": 15.9}}}, "run_times": ["search of many r²SCAN relaxations, four at a time, in the small cell, 13 runs (96 to 97 atoms): 671 to 2,452 s each on 16 vCPUs (AMD EPYC).", "r²SCAN relaxation, in the main cell, 34 runs: 28 to 188 s each on 8 vCPUs (AMD EPYC, Intel Xeon).", "HSE06 band edges, in the primitive cell (8 atoms): 8 s on 32 vCPUs (AMD EPYC).", "r²SCAN band edges, in the primitive cell, 2 runs (8 atoms): 6 to 10 s each on 32 vCPUs (AMD EPYC).", "HSE06 relaxation, in the main cell, 14 runs: 5 to 15 s each on one H100.", "r²SCAN single point, in the main cell on 2×2×2 k-points, 21 runs: 34 to 119 s each on 16 vCPUs (AMD EPYC).", "r²SCAN single point, in the main cell, 9 runs: 15 to 54 s each on 8 vCPUs (AMD EPYC).", "r²SCAN relaxation, in the large cell: 31 s on 32 vCPUs (AMD EPYC).", "r²SCAN relaxation, in the large cell, 5 runs: 5 to 8 s each on one H100."]}